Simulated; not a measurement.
{"series": "A molecule breaks one of a surface atom's bonds (the proton's relay: none; the surface: Si(110), with one H on each top Si atom; the site: 1; the bond: to *Si (a back bond); the atom's end groups: (OH)₂; the atom's bonds to the solid: 2; the earlier steps: 1 × H₂O)", "what_changes": "the etchant", "about": "These values are gathered from the members' own records, and the series may have further members that aren't given here. A pair of members is compared in the methods that have both. The methods disagree on it if two put it in opposite orders, each by more than any stated margin, and it's otherwise too close to tell if one is within that margin. Signs are counted likewise. A percentage is null where the mean size is within the margin. Agreement between methods doesn't show that they're right.", "quantities": [{"quantity": "the barrier from the lowest earlier minimum on the surface to the saddle, in eV", "methods_and_checks": [{"for": ["HF"], "about": "Plane-wave PAW DFT on slabs in VASP 6.6.1, with no zero-point terms. A learned potential proposed the structures, r²SCAN+rVV10 converged them, and any other method is a single point on those. Where 17 saddles from the same search were set against experiments, mostly for small molecules on silicon and metals, r²SCAN+rVV10's energy from the gas was off by 0.38 eV on average (70% of their mean size), and too low in 16. Against seven measured activation energies of eliminations from silanes, halodisilanes and germanes in the gas, r²SCAN+rVV10 with zero-point terms was off by 0.18 eV on average (8%), and missed our mark on the changes between like reactions (0.28 eV off, or about 100% of their mean size). On those molecules ωB97M-V (7%) and CCSD(T) (5%) met our marks. The highest step of one atom's removal didn't predict the measured activation energies of eight whole etches of Si and SiO₂, and missed our mark. Three of those, all by halogens or their atoms, had a stage for which no path to a stable product was found, and the other five were off by 0.8 eV on average (about 80%). These checks, and any counts of repeated searches, are from calculations in our DFT code, another code. The quickest 26 of 28 steps that were searched afresh in both codes had the same sort of outcome, though in one a search found only a part of the path. Their r²SCAN+rVV10 barriers and other energies differed by a mean 0.018 eV (under 2%), and by at most 0.05 eV but for two reaction energies (0.13 and 0.28 eV), whose searches probably found different products. The other 2 weren't compared. RPBE has no dispersion term, so can put a state that dispersion binds, as it does a large adsorbed molecule, far too high. The methods' agreement is therefore also counted without it."}, {"for": ["H₂O"], "about": "Plane-wave PAW DFT on slabs in VASP 6.6.1, with no zero-point terms. A learned potential proposed the structures, r²SCAN+rVV10 converged them, and any other method is a single point on those. Where 17 saddles from the same search were set against experiments, mostly for small molecules on silicon and metals, r²SCAN+rVV10's energy from the gas was off by 0.38 eV on average (70% of their mean size), and too low in 16. Against seven measured activation energies of eliminations from silanes, halodisilanes and germanes in the gas, r²SCAN+rVV10 with zero-point terms was off by 0.18 eV on average (8%), and missed our mark on the changes between like reactions (0.28 eV off, or about 100% of their mean size). On those molecules ωB97M-V (7%) and CCSD(T) (5%) met our marks. The highest step of one atom's removal didn't predict the measured activation energies of eight whole etches of Si and SiO₂, and missed our mark. Three of those, all by halogens or their atoms, had a stage for which no path to a stable product was found, and the other five were off by 0.8 eV on average (about 80%). These checks, and any counts of repeated searches, are from calculations in our DFT code, another code. The quickest 26 of 28 steps that were searched afresh in both codes had the same sort of outcome, though in one a search found only a part of the path. Their r²SCAN+rVV10 barriers and other energies differed by a mean 0.018 eV (under 2%), and by at most 0.05 eV but for two reaction energies (0.13 and 0.28 eV), whose searches probably found different products. The other 2 weren't compared. RPBE has no dispersion term, so can put a state that dispersion binds, as it does a large adsorbed molecule, far too high. The methods' agreement is therefore also counted without it. A value “on a cluster” is a hybrid's on the slab, corrected to the named method on a cluster that is cut from it, and so isn't independent of that hybrid's."}], "members": [{"member": "HF", "note": "Earlier steps pressed their atoms into a tight place, and the value includes the relief of any strain there. A proton is held on the way by the surface's own O, so the surface helps this path as a base or a relay would. The proton goes by way of an OH on the reacting atom itself. ", "r²SCAN+rVV10": 1.05, "HSE06-D3(BJ)": 1.14, "rev-vdW-DF2": 0.97, "RPBE": 1.13}, {"member": "H₂O", "note": "Earlier steps pressed their atoms into a tight place, and the value includes the relief of any strain there.", "r²SCAN+rVV10": 1.09, "CCSD(T) on a cluster": 1.23, "HSE06-D3(BJ)": 1.12, "rev-vdW-DF2": 1.1, "RPBE": 1.23, "ωB97M-V on a cluster": 1.13}], "agreement": {"margin": 0.03, "all methods but RPBE and CCSD(T) on a cluster and ωB97M-V on a cluster": {"on_each_member's_sign": {"agree": 2, "disagree": 0}, "on_each_pair's_order": {"agree": 0, "disagree": 0, "too_close_to_tell": 1}}, "all methods": {"on_each_member's_sign": {"agree": 2, "disagree": 0}, "on_each_pair's_order": {"agree": 0, "disagree": 0, "too_close_to_tell": 1}}, "HSE06-D3(BJ) against r²SCAN+rVV10": {"on_each_member's_sign": {"agree": 2, "disagree": 0}, "on_each_pair's_order": {"agree": 0, "disagree": 0, "too_close_to_tell": 1}, "mean_difference": 0.06, "mean_absolute_difference_as_percent_of_the_mean_size": 5.6, "mean_absolute_difference_in_changes_between_members_as_percent_of_their_mean_size": 150.0}, "rev-vdW-DF2 against r²SCAN+rVV10": {"on_each_member's_sign": {"agree": 2, "disagree": 0}, "on_each_pair's_order": {"agree": 1, "disagree": 0}, "mean_difference": -0.035, "mean_absolute_difference_as_percent_of_the_mean_size": 4.2, "mean_absolute_difference_in_changes_between_members_as_percent_of_their_mean_size": 225.0}, "RPBE against r²SCAN+rVV10": {"on_each_member's_sign": {"agree": 2, "disagree": 0}, "on_each_pair's_order": {"agree": 1, "disagree": 0}, "mean_difference": 0.11, "mean_absolute_difference_as_percent_of_the_mean_size": 10.3, "mean_absolute_difference_in_changes_between_members_as_percent_of_their_mean_size": 150.0}}}, {"quantity": "the largest rise on the whole way from the reactants to the products, any desorption included, in eV", "methods_and_checks": [{"for": ["HF"], "about": "Plane-wave PAW DFT on slabs in VASP 6.6.1, with no zero-point terms. A learned potential proposed the structures, r²SCAN+rVV10 converged them, and any other method is a single point on those. Where 17 saddles from the same search were set against experiments, mostly for small molecules on silicon and metals, r²SCAN+rVV10's energy from the gas was off by 0.38 eV on average (70% of their mean size), and too low in 16. Against seven measured activation energies of eliminations from silanes, halodisilanes and germanes in the gas, r²SCAN+rVV10 with zero-point terms was off by 0.18 eV on average (8%), and missed our mark on the changes between like reactions (0.28 eV off, or about 100% of their mean size). On those molecules ωB97M-V (7%) and CCSD(T) (5%) met our marks. The highest step of one atom's removal didn't predict the measured activation energies of eight whole etches of Si and SiO₂, and missed our mark. Three of those, all by halogens or their atoms, had a stage for which no path to a stable product was found, and the other five were off by 0.8 eV on average (about 80%). These checks, and any counts of repeated searches, are from calculations in our DFT code, another code. The quickest 26 of 28 steps that were searched afresh in both codes had the same sort of outcome, though in one a search found only a part of the path. Their r²SCAN+rVV10 barriers and other energies differed by a mean 0.018 eV (under 2%), and by at most 0.05 eV but for two reaction energies (0.13 and 0.28 eV), whose searches probably found different products. The other 2 weren't compared. RPBE has no dispersion term, so can put a state that dispersion binds, as it does a large adsorbed molecule, far too high. The methods' agreement is therefore also counted without it."}, {"for": ["H₂O"], "about": "Plane-wave PAW DFT on slabs in VASP 6.6.1, with no zero-point terms. A learned potential proposed the structures, r²SCAN+rVV10 converged them, and any other method is a single point on those. Where 17 saddles from the same search were set against experiments, mostly for small molecules on silicon and metals, r²SCAN+rVV10's energy from the gas was off by 0.38 eV on average (70% of their mean size), and too low in 16. Against seven measured activation energies of eliminations from silanes, halodisilanes and germanes in the gas, r²SCAN+rVV10 with zero-point terms was off by 0.18 eV on average (8%), and missed our mark on the changes between like reactions (0.28 eV off, or about 100% of their mean size). On those molecules ωB97M-V (7%) and CCSD(T) (5%) met our marks. The highest step of one atom's removal didn't predict the measured activation energies of eight whole etches of Si and SiO₂, and missed our mark. Three of those, all by halogens or their atoms, had a stage for which no path to a stable product was found, and the other five were off by 0.8 eV on average (about 80%). These checks, and any counts of repeated searches, are from calculations in our DFT code, another code. The quickest 26 of 28 steps that were searched afresh in both codes had the same sort of outcome, though in one a search found only a part of the path. Their r²SCAN+rVV10 barriers and other energies differed by a mean 0.018 eV (under 2%), and by at most 0.05 eV but for two reaction energies (0.13 and 0.28 eV), whose searches probably found different products. The other 2 weren't compared. RPBE has no dispersion term, so can put a state that dispersion binds, as it does a large adsorbed molecule, far too high. The methods' agreement is therefore also counted without it. A value “on a cluster” is a hybrid's on the slab, corrected to the named method on a cluster that is cut from it, and so isn't independent of that hybrid's."}], "members": [{"member": "HF", "note": "Earlier steps pressed their atoms into a tight place, and the value includes the relief of any strain there. A proton is held on the way by the surface's own O, so the surface helps this path as a base or a relay would. The proton goes by way of an OH on the reacting atom itself. ", "r²SCAN+rVV10": 1.05, "HSE06-D3(BJ)": 1.14, "rev-vdW-DF2": 0.97, "RPBE": 1.13}, {"member": "H₂O", "note": "Earlier steps pressed their atoms into a tight place, and the value includes the relief of any strain there.", "r²SCAN+rVV10": 1.09, "CCSD(T) on a cluster": 1.23, "HSE06-D3(BJ)": 1.12, "rev-vdW-DF2": 1.1, "RPBE": 1.23, "ωB97M-V on a cluster": 1.13}], "agreement": {"margin": 0.03, "all methods but RPBE and CCSD(T) on a cluster and ωB97M-V on a cluster": {"on_each_member's_sign": {"agree": 2, "disagree": 0}, "on_each_pair's_order": {"agree": 0, "disagree": 0, "too_close_to_tell": 1}}, "all methods": {"on_each_member's_sign": {"agree": 2, "disagree": 0}, "on_each_pair's_order": {"agree": 0, "disagree": 0, "too_close_to_tell": 1}}, "HSE06-D3(BJ) against r²SCAN+rVV10": {"on_each_member's_sign": {"agree": 2, "disagree": 0}, "on_each_pair's_order": {"agree": 0, "disagree": 0, "too_close_to_tell": 1}, "mean_difference": 0.06, "mean_absolute_difference_as_percent_of_the_mean_size": 5.6, "mean_absolute_difference_in_changes_between_members_as_percent_of_their_mean_size": 150.0}, "rev-vdW-DF2 against r²SCAN+rVV10": {"on_each_member's_sign": {"agree": 2, "disagree": 0}, "on_each_pair's_order": {"agree": 1, "disagree": 0}, "mean_difference": -0.035, "mean_absolute_difference_as_percent_of_the_mean_size": 4.2, "mean_absolute_difference_in_changes_between_members_as_percent_of_their_mean_size": 225.0}, "RPBE against r²SCAN+rVV10": {"on_each_member's_sign": {"agree": 2, "disagree": 0}, "on_each_pair's_order": {"agree": 1, "disagree": 0}, "mean_difference": 0.11, "mean_absolute_difference_as_percent_of_the_mean_size": 10.3, "mean_absolute_difference_in_changes_between_members_as_percent_of_their_mean_size": 150.0}}}, {"quantity": "the saddle's energy from the gas, in eV", "methods_and_checks": [{"for": ["HF"], "about": "Plane-wave PAW DFT on slabs in VASP 6.6.1, with no zero-point terms. A learned potential proposed the structures, r²SCAN+rVV10 converged them, and any other method is a single point on those. Where 17 saddles from the same search were set against experiments, mostly for small molecules on silicon and metals, r²SCAN+rVV10's energy from the gas was off by 0.38 eV on average (70% of their mean size), and too low in 16. Against seven measured activation energies of eliminations from silanes, halodisilanes and germanes in the gas, r²SCAN+rVV10 with zero-point terms was off by 0.18 eV on average (8%), and missed our mark on the changes between like reactions (0.28 eV off, or about 100% of their mean size). On those molecules ωB97M-V (7%) and CCSD(T) (5%) met our marks. The highest step of one atom's removal didn't predict the measured activation energies of eight whole etches of Si and SiO₂, and missed our mark. Three of those, all by halogens or their atoms, had a stage for which no path to a stable product was found, and the other five were off by 0.8 eV on average (about 80%). These checks, and any counts of repeated searches, are from calculations in our DFT code, another code. The quickest 26 of 28 steps that were searched afresh in both codes had the same sort of outcome, though in one a search found only a part of the path. Their r²SCAN+rVV10 barriers and other energies differed by a mean 0.018 eV (under 2%), and by at most 0.05 eV but for two reaction energies (0.13 and 0.28 eV), whose searches probably found different products. The other 2 weren't compared. RPBE has no dispersion term, so can put a state that dispersion binds, as it does a large adsorbed molecule, far too high. The methods' agreement is therefore also counted without it."}, {"for": ["H₂O"], "about": "Plane-wave PAW DFT on slabs in VASP 6.6.1, with no zero-point terms. A learned potential proposed the structures, r²SCAN+rVV10 converged them, and any other method is a single point on those. Where 17 saddles from the same search were set against experiments, mostly for small molecules on silicon and metals, r²SCAN+rVV10's energy from the gas was off by 0.38 eV on average (70% of their mean size), and too low in 16. Against seven measured activation energies of eliminations from silanes, halodisilanes and germanes in the gas, r²SCAN+rVV10 with zero-point terms was off by 0.18 eV on average (8%), and missed our mark on the changes between like reactions (0.28 eV off, or about 100% of their mean size). On those molecules ωB97M-V (7%) and CCSD(T) (5%) met our marks. The highest step of one atom's removal didn't predict the measured activation energies of eight whole etches of Si and SiO₂, and missed our mark. Three of those, all by halogens or their atoms, had a stage for which no path to a stable product was found, and the other five were off by 0.8 eV on average (about 80%). These checks, and any counts of repeated searches, are from calculations in our DFT code, another code. The quickest 26 of 28 steps that were searched afresh in both codes had the same sort of outcome, though in one a search found only a part of the path. Their r²SCAN+rVV10 barriers and other energies differed by a mean 0.018 eV (under 2%), and by at most 0.05 eV but for two reaction energies (0.13 and 0.28 eV), whose searches probably found different products. The other 2 weren't compared. RPBE has no dispersion term, so can put a state that dispersion binds, as it does a large adsorbed molecule, far too high. The methods' agreement is therefore also counted without it. A value “on a cluster” is a hybrid's on the slab, corrected to the named method on a cluster that is cut from it, and so isn't independent of that hybrid's."}], "members": [{"member": "HF", "note": "Earlier steps pressed their atoms into a tight place, and the value includes the relief of any strain there. A proton is held on the way by the surface's own O, so the surface helps this path as a base or a relay would. The proton goes by way of an OH on the reacting atom itself. ", "r²SCAN+rVV10": 0.47, "HSE06-D3(BJ)": 0.62, "rev-vdW-DF2": 0.44, "RPBE": 0.84}, {"member": "H₂O", "note": "Earlier steps pressed their atoms into a tight place, and the value includes the relief of any strain there.", "r²SCAN+rVV10": 0.58, "CCSD(T) on a cluster": 0.79, "HSE06-D3(BJ)": 0.64, "rev-vdW-DF2": 0.62, "RPBE": 1.03, "ωB97M-V on a cluster": 0.67}], "agreement": {"margin": 0.03, "all methods but RPBE and CCSD(T) on a cluster and ωB97M-V on a cluster": {"on_each_member's_sign": {"agree": 2, "disagree": 0}, "on_each_pair's_order": {"agree": 0, "disagree": 0, "too_close_to_tell": 1}}, "all methods": {"on_each_member's_sign": {"agree": 2, "disagree": 0}, "on_each_pair's_order": {"agree": 0, "disagree": 0, "too_close_to_tell": 1}}, "HSE06-D3(BJ) against r²SCAN+rVV10": {"on_each_member's_sign": {"agree": 2, "disagree": 0}, "on_each_pair's_order": {"agree": 0, "disagree": 0, "too_close_to_tell": 1}, "mean_difference": 0.105, "mean_absolute_difference_as_percent_of_the_mean_size": 20.0, "mean_absolute_difference_in_changes_between_members_as_percent_of_their_mean_size": 81.8}, "rev-vdW-DF2 against r²SCAN+rVV10": {"on_each_member's_sign": {"agree": 2, "disagree": 0}, "on_each_pair's_order": {"agree": 1, "disagree": 0}, "mean_difference": 0.005, "mean_absolute_difference_as_percent_of_the_mean_size": 6.7, "mean_absolute_difference_in_changes_between_members_as_percent_of_their_mean_size": 63.6}, "RPBE against r²SCAN+rVV10": {"on_each_member's_sign": {"agree": 2, "disagree": 0}, "on_each_pair's_order": {"agree": 1, "disagree": 0}, "mean_difference": 0.41, "mean_absolute_difference_as_percent_of_the_mean_size": 78.1, "mean_absolute_difference_in_changes_between_members_as_percent_of_their_mean_size": 72.7}}}, {"quantity": "the adsorption energy, in eV", "methods_and_checks": [{"for": ["HF"], "about": "Plane-wave PAW DFT on slabs in VASP 6.6.1, with no zero-point terms. A learned potential proposed the structures, r²SCAN+rVV10 converged them, and any other method is a single point on those. Where 17 saddles from the same search were set against experiments, mostly for small molecules on silicon and metals, r²SCAN+rVV10's energy from the gas was off by 0.38 eV on average (70% of their mean size), and too low in 16. Against seven measured activation energies of eliminations from silanes, halodisilanes and germanes in the gas, r²SCAN+rVV10 with zero-point terms was off by 0.18 eV on average (8%), and missed our mark on the changes between like reactions (0.28 eV off, or about 100% of their mean size). On those molecules ωB97M-V (7%) and CCSD(T) (5%) met our marks. The highest step of one atom's removal didn't predict the measured activation energies of eight whole etches of Si and SiO₂, and missed our mark. Three of those, all by halogens or their atoms, had a stage for which no path to a stable product was found, and the other five were off by 0.8 eV on average (about 80%). These checks, and any counts of repeated searches, are from calculations in our DFT code, another code. The quickest 26 of 28 steps that were searched afresh in both codes had the same sort of outcome, though in one a search found only a part of the path. Their r²SCAN+rVV10 barriers and other energies differed by a mean 0.018 eV (under 2%), and by at most 0.05 eV but for two reaction energies (0.13 and 0.28 eV), whose searches probably found different products. The other 2 weren't compared. RPBE has no dispersion term, so can put a state that dispersion binds, as it does a large adsorbed molecule, far too high. The methods' agreement is therefore also counted without it."}, {"for": ["H₂O"], "about": "Plane-wave PAW DFT on slabs in VASP 6.6.1, with no zero-point terms. A learned potential proposed the structures, r²SCAN+rVV10 converged them, and any other method is a single point on those. Where 17 saddles from the same search were set against experiments, mostly for small molecules on silicon and metals, r²SCAN+rVV10's energy from the gas was off by 0.38 eV on average (70% of their mean size), and too low in 16. Against seven measured activation energies of eliminations from silanes, halodisilanes and germanes in the gas, r²SCAN+rVV10 with zero-point terms was off by 0.18 eV on average (8%), and missed our mark on the changes between like reactions (0.28 eV off, or about 100% of their mean size). On those molecules ωB97M-V (7%) and CCSD(T) (5%) met our marks. The highest step of one atom's removal didn't predict the measured activation energies of eight whole etches of Si and SiO₂, and missed our mark. Three of those, all by halogens or their atoms, had a stage for which no path to a stable product was found, and the other five were off by 0.8 eV on average (about 80%). These checks, and any counts of repeated searches, are from calculations in our DFT code, another code. The quickest 26 of 28 steps that were searched afresh in both codes had the same sort of outcome, though in one a search found only a part of the path. Their r²SCAN+rVV10 barriers and other energies differed by a mean 0.018 eV (under 2%), and by at most 0.05 eV but for two reaction energies (0.13 and 0.28 eV), whose searches probably found different products. The other 2 weren't compared. RPBE has no dispersion term, so can put a state that dispersion binds, as it does a large adsorbed molecule, far too high. The methods' agreement is therefore also counted without it. A value “on a cluster” is a hybrid's on the slab, corrected to the named method on a cluster that is cut from it, and so isn't independent of that hybrid's."}], "members": [{"member": "HF", "note": "Earlier steps pressed their atoms into a tight place, and the value includes the relief of any strain there.", "r²SCAN+rVV10": -0.57, "HSE06-D3(BJ)": -0.52, "rev-vdW-DF2": -0.54, "RPBE": -0.29}, {"member": "H₂O", "note": "Earlier steps pressed their atoms into a tight place, and the value includes the relief of any strain there.", "r²SCAN+rVV10": -0.51, "CCSD(T) on a cluster": -0.45, "HSE06-D3(BJ)": -0.47, "rev-vdW-DF2": -0.48, "RPBE": -0.2, "ωB97M-V on a cluster": -0.45}], "agreement": {"margin": 0.03, "all methods but RPBE and CCSD(T) on a cluster and ωB97M-V on a cluster": {"on_each_member's_sign": {"agree": 2, "disagree": 0}, "on_each_pair's_order": {"agree": 1, "disagree": 0}}, "all methods": {"on_each_member's_sign": {"agree": 2, "disagree": 0}, "on_each_pair's_order": {"agree": 1, "disagree": 0}}, "HSE06-D3(BJ) against r²SCAN+rVV10": {"on_each_member's_sign": {"agree": 2, "disagree": 0}, "on_each_pair's_order": {"agree": 1, "disagree": 0}, "mean_difference": 0.045, "mean_absolute_difference_as_percent_of_the_mean_size": 8.3, "mean_absolute_difference_in_changes_between_members_as_percent_of_their_mean_size": 16.7}, "rev-vdW-DF2 against r²SCAN+rVV10": {"on_each_member's_sign": {"agree": 2, "disagree": 0}, "on_each_pair's_order": {"agree": 1, "disagree": 0}, "mean_difference": 0.03, "mean_absolute_difference_as_percent_of_the_mean_size": 5.6, "mean_absolute_difference_in_changes_between_members_as_percent_of_their_mean_size": 0.0}, "RPBE against r²SCAN+rVV10": {"on_each_member's_sign": {"agree": 2, "disagree": 0}, "on_each_pair's_order": {"agree": 1, "disagree": 0}, "mean_difference": 0.295, "mean_absolute_difference_as_percent_of_the_mean_size": 54.6, "mean_absolute_difference_in_changes_between_members_as_percent_of_their_mean_size": 50.0}}}, {"quantity": "the reaction energy, in eV", "methods_and_checks": [{"for": ["HF"], "about": "Plane-wave PAW DFT on slabs in VASP 6.6.1, with no zero-point terms. A learned potential proposed the structures, r²SCAN+rVV10 converged them, and any other method is a single point on those. Where 17 saddles from the same search were set against experiments, mostly for small molecules on silicon and metals, r²SCAN+rVV10's energy from the gas was off by 0.38 eV on average (70% of their mean size), and too low in 16. Against seven measured activation energies of eliminations from silanes, halodisilanes and germanes in the gas, r²SCAN+rVV10 with zero-point terms was off by 0.18 eV on average (8%), and missed our mark on the changes between like reactions (0.28 eV off, or about 100% of their mean size). On those molecules ωB97M-V (7%) and CCSD(T) (5%) met our marks. The highest step of one atom's removal didn't predict the measured activation energies of eight whole etches of Si and SiO₂, and missed our mark. Three of those, all by halogens or their atoms, had a stage for which no path to a stable product was found, and the other five were off by 0.8 eV on average (about 80%). These checks, and any counts of repeated searches, are from calculations in our DFT code, another code. The quickest 26 of 28 steps that were searched afresh in both codes had the same sort of outcome, though in one a search found only a part of the path. Their r²SCAN+rVV10 barriers and other energies differed by a mean 0.018 eV (under 2%), and by at most 0.05 eV but for two reaction energies (0.13 and 0.28 eV), whose searches probably found different products. The other 2 weren't compared. RPBE has no dispersion term, so can put a state that dispersion binds, as it does a large adsorbed molecule, far too high. The methods' agreement is therefore also counted without it."}, {"for": ["H₂O"], "about": "Plane-wave PAW DFT on slabs in VASP 6.6.1, with no zero-point terms. A learned potential proposed the structures, r²SCAN+rVV10 converged them, and any other method is a single point on those. Where 17 saddles from the same search were set against experiments, mostly for small molecules on silicon and metals, r²SCAN+rVV10's energy from the gas was off by 0.38 eV on average (70% of their mean size), and too low in 16. Against seven measured activation energies of eliminations from silanes, halodisilanes and germanes in the gas, r²SCAN+rVV10 with zero-point terms was off by 0.18 eV on average (8%), and missed our mark on the changes between like reactions (0.28 eV off, or about 100% of their mean size). On those molecules ωB97M-V (7%) and CCSD(T) (5%) met our marks. The highest step of one atom's removal didn't predict the measured activation energies of eight whole etches of Si and SiO₂, and missed our mark. Three of those, all by halogens or their atoms, had a stage for which no path to a stable product was found, and the other five were off by 0.8 eV on average (about 80%). These checks, and any counts of repeated searches, are from calculations in our DFT code, another code. The quickest 26 of 28 steps that were searched afresh in both codes had the same sort of outcome, though in one a search found only a part of the path. Their r²SCAN+rVV10 barriers and other energies differed by a mean 0.018 eV (under 2%), and by at most 0.05 eV but for two reaction energies (0.13 and 0.28 eV), whose searches probably found different products. The other 2 weren't compared. RPBE has no dispersion term, so can put a state that dispersion binds, as it does a large adsorbed molecule, far too high. The methods' agreement is therefore also counted without it. A value “on a cluster” is a hybrid's on the slab, corrected to the named method on a cluster that is cut from it, and so isn't independent of that hybrid's."}], "members": [{"member": "HF", "note": "Earlier steps pressed their atoms into a tight place, and the value includes the relief of any strain there.", "r²SCAN+rVV10": -2.06, "HSE06-D3(BJ)": -1.8, "rev-vdW-DF2": -1.88, "RPBE": -1.95}, {"member": "H₂O", "note": "Earlier steps pressed their atoms into a tight place, and the value includes the relief of any strain there.", "r²SCAN+rVV10": -1.62, "CCSD(T) on a cluster": -1.53, "HSE06-D3(BJ)": -1.37, "rev-vdW-DF2": -1.44, "RPBE": -1.45, "ωB97M-V on a cluster": -1.58}], "agreement": {"margin": 0.03, "all methods but RPBE and CCSD(T) on a cluster and ωB97M-V on a cluster": {"on_each_member's_sign": {"agree": 2, "disagree": 0}, "on_each_pair's_order": {"agree": 1, "disagree": 0}}, "all methods": {"on_each_member's_sign": {"agree": 2, "disagree": 0}, "on_each_pair's_order": {"agree": 1, "disagree": 0}}, "HSE06-D3(BJ) against r²SCAN+rVV10": {"on_each_member's_sign": {"agree": 2, "disagree": 0}, "on_each_pair's_order": {"agree": 1, "disagree": 0}, "mean_difference": 0.255, "mean_absolute_difference_as_percent_of_the_mean_size": 13.9, "mean_absolute_difference_in_changes_between_members_as_percent_of_their_mean_size": 2.3}, "rev-vdW-DF2 against r²SCAN+rVV10": {"on_each_member's_sign": {"agree": 2, "disagree": 0}, "on_each_pair's_order": {"agree": 1, "disagree": 0}, "mean_difference": 0.18, "mean_absolute_difference_as_percent_of_the_mean_size": 9.8, "mean_absolute_difference_in_changes_between_members_as_percent_of_their_mean_size": 0.0}, "RPBE against r²SCAN+rVV10": {"on_each_member's_sign": {"agree": 2, "disagree": 0}, "on_each_pair's_order": {"agree": 1, "disagree": 0}, "mean_difference": 0.14, "mean_absolute_difference_as_percent_of_the_mean_size": 7.6, "mean_absolute_difference_in_changes_between_members_as_percent_of_their_mean_size": 13.6}}}]}